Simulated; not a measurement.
{"property": "formation energy and charge levels of a defect in a 2D semiconductor or insulator", "host": "monolayer WSSe (Janus 2H)", "formula": "WSSe", "defect": "an interstitial of Cu inside the layer", "symbol": "Cu_i", "series": ["Interstitials in monolayer WSSe, with what is put in changing", "Monolayers with Cu as an interstitial, with the host changing"], "method": "Plane-wave PAW DFT, on a free-standing monolayer that repeats only in its plane, with no symmetry and no vibrations. r²SCAN+rVV10 made 11 rough relaxations in a cell of 48 sites at one k-point, from different sites, and from the lowest neutral shapes among 120 relaxations in a learned potential. The search had no starts from the learned potential PET-MAD. In 3,051 other cases its starts gave a neutral form over 0.1 eV (4% of a typical gap) below the other first starts' in 1.0%, and such a form of another defect in 2.4%. That test covered only neutral states.", "no_result": "No interstitial was found, since from every start the neutral atom came out of the layer or displaced another. In the lowest of their ends: One Cu lies 1.23 Å beyond the sheet's outer plane of atoms, in line with a site of W along the normal, with 3 S at 2.25 Å and 1 W at 2.77 Å.", "run_times": ["r²SCAN+rVV10 single point (48 atoms): 16 s on 4 vCPUs (AMD EPYC).", "r²SCAN+rVV10 rough relaxations of the search, up to eight in turn, in the DFT code, 2 runs (49 atoms): 190 to 2,127 s each on 4 vCPUs (AMD EPYC 9755).", "relaxations with a learned potential, and not DFT (49 atoms): 3 s on one shared H100."]}